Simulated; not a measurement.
{"formula": "ScMn4Si2", "space_group": "P4_2/mnm", "property": "Bader charges", "method": {"name": "r²SCAN, with Bader's analysis of the density", "program": "our DFT code", "known_error": "In our tests on over 100 crystals, our DFT code's and VASP's mean charges of an element differed by 0.01 e in the median, and by about 0.3 e at most, in perchlorates, where our DFT code's match a calculation with all the electrons."}, "notes": ["A Bader charge is not an oxidation state: in a salt it's usually smaller, and in an alloy it also counts how the atoms share the space.", "Our own script averages the atoms' charges, and gives any maximum of the density on a bond between two like atoms of a non-metal or metalloid to those atoms.", "Electrons between the atoms, as in an electride, count as an atom's unless the density has a maximum there.", "The remaining notes are on the crystal's structure and ground state.", "r²SCAN can give a metal moments that are too large, or that the real one lacks, and can choose the wrong order.", "r²SCAN's large moments on Mn made several metals' volumes over 5% too large in our tests."], "values": {"mean_charges_e": {"Sc": 1.6, "Mn": 0.16, "Si": -1.11}, "mean_basin_volumes_Å3": {"Sc": 11.4, "Mn": 13.1, "Si": 19.2}}, "structure": {"cell": {"a": 7.275, "c": 3.857}, "sites": [["Sc", "2a", 0, 0, 0], ["Mn", "8i", 0.1519, 0.5938, 0], ["Si", "4f", 0.2904, 0.2904, 0]], "relaxed_in": "r²SCAN", "starting_structure": "a calculated one from the Alexandria database"}, "ground_state": {"method": "r²SCAN", "program": "our DFT code", "energy_above_hull_meV_per_atom": 34, "magnetic_order": "antiferromagnetic"}, "run_times": {"this_property": ["Our DFT code, r²SCAN single point with Bader charges (14 atoms, 448 k-points, spin-polarised): 41 s on 16 vCPUs (AMD EPYC)."]}}